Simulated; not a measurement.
{"formula": "LuPd", "space_group": "Pm-3m", "property": "relaxed structure and ground state", "method": {"name": "r²SCAN+D3", "program": "dft", "in_general": "The crystal is relaxed with density functional theory in a plane-wave PAW code, using r²SCAN+D3, with spin. That is r²SCAN, a meta-GGA functional, with the D3(BJ) correction for dispersion forces. DFT starts from a learned potential's guess (PET-MAD or PET-OMat) where that lies near the starting structure, and from the starting structure too where the guess goes far. A few collinear magnetic orders are tried wherever a moment survives, and the relaxation keeps the starting symmetry unless such an order lowers it. All this is at 0 K, for perfectly ordered crystals, without zero-point energy, spin–orbit coupling or a Hubbard U. D3 adds an attraction between pairs of atoms, whose strength goes by their elements and their numbers of neighbours. It is used with Becke–Johnson damping and without its three-body term. D4 has one, but its pair terms differ too, since they depend on charges and have other fitted numbers. In the binding between layers, chains or molecules, that difference outweighed the triples in about half of 38 crystals that we compared. For some elements the pairs' strength can change abruptly with the number of neighbours, which put steps of up to 75 meV per atom in the energies of their measured crystals as we scaled the cells. Such steps turned up with Cr, Mn, Fe, Co, Ni, Ge, Mo, Tc, Ru, Pd, In, Sn, W, Re, Tl and Pb, though seldom with some of them."}, "notes": ["The dispersion term of r²SCAN+D3 can change abruptly with an atom's number of neighbours. As we scaled measured crystals' cells, this put steps of up to 2 meV per atom in the energies of some with Pd. We didn't check this crystal or its elements' references for such a step. One could make its cell and energy wrong."], "values": {"volume_Å3_per_atom": 19.57, "density_g_per_cm3": 11.94, "formation_energy_eV_per_atom": -0.944, "band_gap_eV": 0.0, "magnetic_order": "none"}, "structure": {"cell": {"a": 3.395}, "sites": [["Lu", "1a", 0, 0, 0], ["Pd", "1b", 0.5, 0.5, 0.5]], "relaxed_in": "r²SCAN+D3", "starting_structure": "a measured one from the Crystallography Open Database", "before_relaxation": {"space_group": "Pm-3m", "cell": {"a": 3.422}, "sites": [["Lu", "1a", 0, 0, 0], ["Pd", "1b", 0.5, 0.5, 0.5]]}}, "measured": ["Measured at an unlisted temperature: a = 3.422 Å (Walter and Wohlleben, Physical Review B 35, 3576, 1987; COD 1523057). The relaxed volume is 2.4% smaller."], "notes_on_the_results": {"notes": ["Relaxed LuPd: space group Pm-3m, 2 atoms in the primitive cell, 19.57 Å³ per atom, 11.94 g/cm³", "Neighbours: Lu has 8 Pd at 2.94 Å and 6 Lu at 3.40 Å. Pd has 8 Lu at 2.94 Å and 6 Pd at 3.40 Å.", "Formation energy: −0.944 eV per atom, from hcp Lu (space group P6_3/mmc, ferromagnetic in r²SCAN+D3, unlike the real metal; the moments lower it by about 25 meV per atom) and fcc Pd (space group Fm-3m, ferromagnetic in r²SCAN+D3, unlike the real metal; the moments lower it by about 10 meV per atom).", "Magnetism: no moments. No lower state came from starting with parallel spins.", "Band gap (r²SCAN+D3): none, so it is a metal. The density of states at the Fermi level, averaged over about 0.1 eV, is 0.51 per eV per atom."]}, "run_times": {"this_calculation": ["r²SCAN+D3 single point, 4 runs (2 atoms): from 2 s (256 k-points, spin-polarised) to 3 s (1,372 k-points, spin-polarised, light settings) on 4 vCPUs (AMD EPYC), summing to 11 s.", "r²SCAN+D3 relaxation, 2 runs (2 atoms, 5 steps): 5 s (2,916 k-points) and 7 s (5,488 k-points) on 4 vCPUs (AMD EPYC).", "r²SCAN+D3 single point with band energies (2 atoms, 1,024 k-points, bands at 190 k-points): 4 s on 4 vCPUs (AMD EPYC).", "s-dftd3, D3 dispersion energies at several volumes (2 atoms): 1 s on 4 vCPUs (Intel Xeon).", "Together these used 1.9 vCPU-minutes."]}}